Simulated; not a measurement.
{"formula": "Li4ScPu3Se8", "space_group": "R-3m", "property": "electric field gradients and quadrupole couplings", "method": {"name": "r²SCAN", "program": "dft", "known_error": "In our tests on 74 crystals, none a known magnet or with a U, 83 quadrupole couplings lay typically 10% from the measured ones, but small ones can be far off, and in four salts with nearly degenerate d orbitals Fe's Mössbauer splittings were mostly 1.6 to 3 times too large."}, "notes": ["The gradients are for atoms at rest. Vzz is the tensor's principal value of largest size. A coupling is the size of eQVzz/h, for the isotope's tabulated quadrupole moment Q (Stone, IAEA, INDC(NDS)-0833, 2021). A site's number counts its element's sites in the structure's order.", "Spin–orbit coupling is left out, which can move the gradients at and beside Pu. In our tests it moved some heavy elements' by next to nothing, and Bi's in Bi₂Se₃ by over half.", "The gradients are those of the magnetic state, whose order, uneven filling of the orbitals or slight distortion can give a site a gradient or an asymmetry that the structure's symmetry forbids. Where it makes a site's atoms differ, the largest is given. An NQR line leaves out the hyperfine field of that order, which would split it.", "The remaining notes are on the crystal's structure and ground state.", "A partly filled 5f shell has several states in r²SCAN, and a calculation can end in one that is up to 0.1 eV per atom above the lowest, with another gap and another ranking of the magnetic orders.", "r²SCAN puts the filled 5f levels of plutonium too high and the empty ones too low, so the real gap may be much wider than r²SCAN's.", "With spin–orbit coupling a gap in r²SCAN is usually too narrow, so it needn't be nearer the real one than the gap without.", "r²SCAN can choose the wrong magnetic order, or give one to a crystal that really has none."], "caution": "Some of these results are doubtful; see the notes after them.", "structure": {"cell": {"a": 8.197, "c": 19.381}, "sites": [["Li", "3a", 0, 0, 0], ["Li", "9e", 0.5, 0, 0], ["Sc", "3b", 0, 0, 0.5], ["Pu", "9d", 0.5, 0, 0.5], ["Se", "6c", 0, 0, 0.253], ["Se", "18h", 0.1587, 0.8413, 0.5828]], "relaxed_in": "r²SCAN", "starting_structure": "a calculated one from the Alexandria database"}, "values": {"sites": {"Li1": {"Vzz_1e21_V_per_m2": 0.019, "asymmetry": 0.0, "isotope": "7Li", "quadrupole_coupling_size_MHz": 0.018, "highest_NQR_line_MHz": 0.009}, "Li2": {"Vzz_1e21_V_per_m2": 0.01, "asymmetry": 0.91, "isotope": "7Li", "quadrupole_coupling_size_MHz": 0.0093, "highest_NQR_line_MHz": 0.0053}, "Sc": {"Vzz_1e21_V_per_m2": -0.121, "asymmetry": 0.0, "Vzz_axis": "along c", "isotope": "45Sc", "quadrupole_coupling_size_MHz": 0.642, "highest_NQR_line_MHz": 0.138}, "Pu": {"Vzz_1e21_V_per_m2": null}, "Se1": {"Vzz_1e21_V_per_m2": 0.43, "asymmetry": 0.0}, "Se2": {"Vzz_1e21_V_per_m2": 4.83, "asymmetry": 0.07}}}, "ground_state": {"method": "r²SCAN", "program": "dft", "energy_above_hull_meV_per_atom": 6, "magnetic_order": "ferromagnetic", "kind_of_order_is_decided_in_this_method": false}, "notes_on_the_results": {"notes": ["In 10²¹ V/m², Vzz comes out as −7.47 (asymmetry 0.25) at Pu. That isn't given as a value, since the f shell may be partly filled, and this calculation can't be relied on for which of its orbitals are filled.", "Where the asymmetry is near 1, Vzz's sign and axis say little.", "The remaining notes are on the crystal's structure and ground state.", "The ground state's moments on plutonium are the spins alone, without the orbital moments that spin–orbit coupling brings. The real moments on plutonium, and their order, may be quite different, or they may vanish.", "The magnetic order is undecided, since the lowest states are too close to rank with confidence."]}, "run_times": {"this_property": ["r²SCAN single point with electric field gradients (16 atoms, 128 k-points, spin-polarised): 37 s on 16 vCPUs (Intel Xeon)."]}}